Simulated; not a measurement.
{"formula": "CsLiIrF6", "space_group": "P312", "property": "a calculation that gave no result", "of": {"calculation": "magnetocrystalline anisotropy", "settings": {"functional": "r2SCAN", "self-consistent": false}}, "method": {"name": "magnetocrystalline anisotropy, for the crystal as relaxed in r²SCAN", "program": "dft"}, "notes": ["The remaining notes are on the crystal's structure and ground state.", "The magnetic orders were compared without spin–orbit coupling, which is strong on Ir, and can change which is lowest.", "r²SCAN can choose the wrong magnetic order, or give one to a crystal that really has none."], "caution": "The crystal's structure or ground state is in some doubt; see the notes after the results.", "structure": {"cell": {"a": 5.286, "c": 6.632}, "sites": [["Cs", "1a", 0, 0, 0], ["Li", "1d", "1/3", "2/3", 0.5], ["Ir", "1f", "2/3", "1/3", 0.5], ["F", "6l", 0.3735, 0.0151, 0.6632]], "relaxed_in": "r²SCAN", "starting_structure": "a calculated one from the Alexandria database"}, "ground_state": {"method": "r²SCAN", "program": "dft", "energy_above_hull_meV_per_atom": 38, "magnetic_order": "ferromagnetic", "kind_of_order_is_decided_in_this_method": false}, "notes_on_the_results": {"notes": ["The anisotropy is not settled, since second variation couldn't be solved, and self-consistent runs alone aren't made for an order of so low a symmetry. The finest k-mesh has 100 points, with a smearing of 0.05 eV.", "The remaining notes are on the crystal's structure and ground state.", "The magnetic order is undecided, since the lowest states are too close to rank with confidence.", "A distortion to a lower symmetry strains the crystal by up to 1.9% and shifts atoms by up to 0.07 Å, which is averaged out in the structure that is given.", "Without a U, the gap in r²SCAN of a compound with moments on an open d shell can be several times too narrow."]}, "run_times": {"this_calculation": ["r²SCAN single point with force-theorem magnetic anisotropy, stopped by an error (9 atoms, 100 k-points, spin-polarised): 40 s on 16 vCPUs (Intel Xeon).", "r²SCAN single point (9 atoms, 100 k-points, spin-polarised): 49 s on 4 vCPUs (Intel Xeon).", "pymatgen, Ewald sums of magnetic dipoles: 1 s on 4 vCPUs (Intel Xeon).", "Together these used 14 vCPU-minutes."]}}